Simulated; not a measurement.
{"material": "amorphous Co₅₀Ta₅₀", "nominal_atomic_percent": {"Co": 50.0, "Ta": 50.0}, "how_its_cells_were_made": "The learned potential PET-OMat-S 1.0 cooled 4 melts of about 100 atoms (starting temperature 2200 to 2400 K) at 17 to 19 K/ps, with its pressure corrected to DFT's, to 45% of their starting temperature, and then to 300 K in a few ps. VASP, in r²SCAN at one k-point, with collinear spin from a ferromagnetic start, then relaxed each glass's atoms and volume at 0 K. So fast a quench leaves more disorder than a real glass has, and the composition may really crystallise or unmix.", "cell": "Number 3 of 4. One cell's values scatter about the glass's.", "atoms_in_the_cell": {"Co": 50, "Ta": 50}, "structure": {"method": "A learned potential's quench, relaxed in r²SCAN by VASP.", "cubic_cell_side_angstrom": 11.268, "positions_angstrom": {"Co": [[5.53, 2.75, 7.59], [10.62, 6.03, 2.89], [1.86, 10.95, 2.15], [0.11, 1.84, 6.25], [5.96, 7.29, 9.4], [3.84, 10.45, 7.98], [0.54, 6.88, 0.98], [2.15, 9.43, 4.44], [9.11, 7.63, 3.97], [10.06, 7.16, 7.61], [6.17, 2.86, 2.62], [3.17, 0.34, 4.19], [0.38, 2.69, 10.33], [6.89, 2.39, 4.85], [6.9, 6.67, 4.13], [8.04, 6.3, 1.98], [10.65, 10.8, 1.65], [9.17, 2.23, 11.08], [4.49, 2.44, 4.06], [5.46, 3.37, 0.18], [10.34, 11.06, 6.35], [9.55, 9.49, 10.6], [1.54, 4.98, 6.07], [10.27, 4.02, 6.58], [7.05, 1.09, 8.1], [3.63, 3.82, 6.67], [3.37, 10.18, 0.44], [0.29, 5.56, 8.08], [8.34, 5.96, 6.01], [2.18, 2.27, 3.05], [1.06, 4.55, 2.09], [8.01, 5.79, 8.36], [2.57, 8.51, 2.09], [11.13, 8.92, 5.57], [6.87, 1.52, 0.79], [6.42, 9.55, 5.02], [8.36, 10.75, 1.35], [0.67, 0.66, 8.44], [7.68, 3.83, 1.19], [7.35, 8.57, 0.1], [3.74, 6.23, 6.19], [2.12, 9.8, 9.34], [8.74, 10.54, 8.18], [5.9, 10.54, 0.95], [3.16, 1.49, 7.83], [2.86, 7.78, 10.91], [1.23, 7.4, 9.34], [9.4, 2.05, 5.08], [1.83, 6.87, 4.22], [2.7, 5.4, 8.31]], "Ta": [[0.41, 1.99, 1.47], [3.03, 4.58, 4.02], [10.72, 6.24, 5.31], [0.31, 8.7, 3.1], [9.59, 1.68, 8.2], [1.61, 7.61, 6.77], [5.0, 0.9, 9.64], [7.03, 8.82, 2.75], [6.55, 0.43, 3.26], [4.48, 7.18, 3.96], [0.31, 0.45, 4.06], [9.99, 4.49, 1.02], [9.18, 10.28, 3.78], [7.36, 5.81, 10.91], [0.84, 9.28, 0.19], [4.19, 1.14, 1.61], [8.4, 4.56, 3.86], [7.86, 3.55, 6.84], [5.46, 5.1, 8.15], [10.96, 9.38, 8.4], [10.22, 6.87, 10.28], [9.8, 4.28, 9.29], [5.58, 5.18, 2.18], [2.22, 0.85, 10.5], [4.89, 0.86, 6.07], [9.5, 8.21, 1.43], [9.03, 1.85, 2.55], [6.24, 9.93, 7.67], [3.12, 3.55, 1.07], [8.68, 8.76, 6.21], [2.26, 2.23, 5.5], [5.15, 7.74, 1.06], [7.59, 11.18, 10.24], [1.32, 5.05, 10.51], [4.07, 9.14, 5.91], [4.34, 9.91, 2.96], [5.66, 4.57, 5.2], [7.86, 0.35, 5.95], [5.05, 9.44, 10.15], [2.85, 6.21, 1.74], [1.74, 10.79, 6.56], [6.22, 7.24, 6.54], [4.34, 5.61, 10.72], [3.8, 7.66, 8.4], [7.22, 3.01, 9.75], [8.11, 8.27, 8.98], [1.11, 3.23, 8.02], [10.54, 0.36, 10.54], [11.19, 3.54, 4.03], [3.66, 3.29, 9.41]]}}, "density": {"method": "The volume that VASP's r²SCAN gave after the learned potential's quench.", "known_error": "Against 31 measured amorphous metals it was 3% high on average, and its root-mean-square error in a change was 9%.", "g_per_cm3": 13.9}}